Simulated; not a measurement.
{"formula": "MgZr(BO3)2", "space_group": "R-3", "property": "infrared spectrum", "method": {"name": "r²SCAN, from the harmonic vibrations at Γ and the Born charges", "program": "dft", "known_error": "In our tests of r²SCAN on 200 measured infrared and Raman lines of 41 crystals, half of the frequencies were within 1.6% and nine in ten within 7%, soft ones worst, but no intensity was compared with a measurement."}, "notes": ["By symmetry, the optical modes are 4Ag + 4Eg, seen in Raman spectra alone; and 5Au + 5Eu, seen in infrared spectra alone.", "Only a few kinds of bond are examined in naming a mode's motion, so it may also stretch others.", "The lines are at their harmonic, transverse frequencies. Stability away from Γ wasn't calculated. Intensities are areas, averaged over directions and for a mole of the formula as it's written. A relative one has the largest as 100, and is null where symmetry forbids the line. Brackets give the direction of the field that is absorbed. Only the main shares of the kinetic energy are given.", "The remaining notes are on the crystal's structure and ground state.", "The gap in r²SCAN is typically 20 to 30% too narrow, by our tests."], "structure": {"cell": {"a": 4.753, "c": 15.169}, "sites": [["Mg", "3a", 0, 0, 0], ["Zr", "3b", 0, 0, 0.5], ["B", "6c", 0, 0, 0.2515], ["O", "18f", 0.0021, 0.2908, 0.2502]], "relaxed_in": "r²SCAN", "starting_structure": "a calculated one, made by putting other elements into a structure from the Materials Project or the Crystallography Open Database and relaxing it with the learned potential PET-OMat"}, "values": {"infrared_active_lines": 10, "strongest_line_cm-1": 1215, "its_intensity_km_per_mol": 5765, "total_intensity_km_per_mol": 10394, "highest_polar_longitudinal_frequency_cm-1": 1396, "lines": [{"frequency_cm-1": 174, "symmetry": "Eu (⊥ c)", "relative_intensity": 10, "raman_active": false, "kinetic_energy": "O 56%, Zr 37%"}, {"frequency_cm-1": 231, "symmetry": "Au (∥ c)", "relative_intensity": 7, "raman_active": false, "kinetic_energy": "O 65%, Zr 23%"}, {"frequency_cm-1": 239, "symmetry": "Eg", "relative_intensity": null, "raman_active": true, "kinetic_energy": "O 87%", "motion": "shifts BO₃ groups"}, {"frequency_cm-1": 287, "symmetry": "Eu (⊥ c)", "relative_intensity": 0, "raman_active": false, "kinetic_energy": "Mg 49%, O 35%"}, {"frequency_cm-1": 323, "symmetry": "Ag", "relative_intensity": null, "raman_active": true, "kinetic_energy": "O 84%, B 16%", "motion": "shifts BO₃ groups"}, {"frequency_cm-1": 326, "symmetry": "Au (∥ c)", "relative_intensity": 5, "raman_active": false, "kinetic_energy": "Mg 76%, O 17%", "motion": "stretches Mg–O"}, {"frequency_cm-1": 341, "symmetry": "Eu (⊥ c)", "relative_intensity": 33, "raman_active": false, "kinetic_energy": "O 52%, Mg 36%", "motion": "stretches Mg–O"}, {"frequency_cm-1": 398, "symmetry": "Eg", "relative_intensity": null, "raman_active": true, "kinetic_energy": "O 97%", "motion": "turns BO₃ groups"}, {"frequency_cm-1": 406, "symmetry": "Au (∥ c)", "relative_intensity": 4, "raman_active": false, "kinetic_energy": "O 57%, Zr 31%", "motion": "stretches Zr–O"}, {"frequency_cm-1": 481, "symmetry": "Ag", "relative_intensity": null, "raman_active": true, "kinetic_energy": "O 77%, B 23%", "motion": "turns BO₃ groups"}, {"frequency_cm-1": 636, "symmetry": "Eu (⊥ c)", "relative_intensity": 9, "raman_active": false, "kinetic_energy": "O 91%", "motion": "bends BO₃ groups"}, {"frequency_cm-1": 644, "symmetry": "Eg", "relative_intensity": null, "raman_active": true, "kinetic_energy": "O 92%", "motion": "bends BO₃ groups"}, {"frequency_cm-1": 704, "symmetry": "Au (∥ c)", "relative_intensity": 11, "raman_active": false, "kinetic_energy": "B 79%, O 21%", "motion": "bends BO₃ groups"}, {"frequency_cm-1": 742, "symmetry": "Ag", "relative_intensity": null, "raman_active": true, "kinetic_energy": "B 61%, O 39%", "motion": "bends BO₃ groups"}, {"frequency_cm-1": 937, "symmetry": "Au (∥ c)", "relative_intensity": 1, "raman_active": false, "kinetic_energy": "O 99%", "motion": "stretches B–O symmetrically"}, {"frequency_cm-1": 945, "symmetry": "Ag", "relative_intensity": null, "raman_active": true, "kinetic_energy": "O 100%", "motion": "stretches B–O symmetrically"}, {"frequency_cm-1": 1215, "symmetry": "Eu (⊥ c)", "relative_intensity": 100, "raman_active": false, "kinetic_energy": "B 75%, O 24%", "motion": "stretches B–O antisymmetrically"}, {"frequency_cm-1": 1236, "symmetry": "Eg", "relative_intensity": null, "raman_active": true, "kinetic_energy": "B 76%, O 24%", "motion": "stretches B–O antisymmetrically"}]}, "ground_state": {"method": "r²SCAN", "program": "dft", "energy_above_hull_meV_per_atom": 16, "magnetic_order": "none"}, "notes_on_the_results": {"notes": ["The Born charges, as means over directions and each element's atoms, are 2.34 for Mg, 5.14 for Zr, 2.36 for B and −2.03 for O. A line's dipole needn't follow from the mean Born charges, since their principal values run from 0.97 to 3.06 for B and from −3.08 to −1.16 for O."]}, "run_times": {"this_property": ["r²SCAN DFPT Γ-point phonons, permittivity and Born charges with their ground state (10 atoms, 100 k-points, further k-points of its own for the field's response): 14 s on 16 vCPUs (AMD EPYC)."]}}